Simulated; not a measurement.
{"conductor": "Ir (fcc)", "boundary": "Σ3 (111)[1-10] symmetric tilt boundary (the coherent twin)", "disorientation_deg": 60.0, "guest": "Al", "series": ["The resistance that guests add to the Σ3 (111)[1-10] symmetric tilt boundary of Ir (fcc)", "The resistance that Al adds to conductors' grain boundaries"], "method": "Landauer transmission at zero bias between two semi-infinite perfect crystals, from plane-wave PAW DFT in our DFT code, in r²SCAN, PBEsol, LAK (the meta-GGA of Lebeda, Aschebrock and Kümmel) and PBEsol+SOC (with spin–orbit coupling), all on one structure. The junction's potential comes from a slab of 69 atoms, with about 15 Å or more of each crystal, k-points that span 38 Å or more, a Gaussian smearing of 0.1 eV and no search for lower electronic states. Each crystal's potential comes from a bulk run of its own. The plane waves fade out smoothly around 570 eV in r²SCAN, 330 eV in PBEsol, 570 eV in LAK and 330 eV in PBEsol+SOC. The conductance per area, G, is averaged over the electrons' energies at 300 K, with the atoms at rest, and is summed over 1,203 inequivalent k-points in r²SCAN, which the program refined. With G₁ and G₂ the perfect crystals' ballistic conductances, the specific resistance is 1/G − (1/G₁ + 1/G₂)/2, a formula that takes the arriving electrons' directions to be randomised. 1 fΩ m² is 10⁻¹⁵ Ω m². Those sizes and methods are of the cell with 5.21 guests per nm². The clean boundary has the same cutoffs, in its own repeat.", "structure_found_by": "The clean boundary is flat, ordered and at 0 K. 3,887 trials on interatomic potentials, ranked by the learned potential PET-MAD, proposed its forms. r²SCAN relaxed the best in a periodic bicrystal, whose boundaries are about 13 Å apart, and this is the lowest that ended soundly, or the simplest that ties with it. It was then set between two perfect crystals at r²SCAN's lattice, which were held at the offset of that bicrystal's grains, and r²SCAN relaxed the 20 Å between them again, in a slab with about 7 Å or more of each. At 1.3 guests per nm², a learned potential proposed the guest's sites, r²SCAN relaxed 2 of them, and the lowest sound one was taken. Each denser cell starts from that site in a smaller repeat, with no new search, so it needn't be the lowest form at its coverage, and whether it would form wasn't calculated. Every cell was relaxed as a bicrystal with guests at one of its two boundaries, whose grains could part and slide, and then between perfect crystals as the clean one was. The guests are an ordered array, and not a random one. The dilute guest had no moment over 0.1 μB, so no cell has spin.", "tests": "On 15 ordered grain boundaries in 11 conductors, 25 Å of each crystal in the slab changed the resistance by at most 0.5%. Relaxing a region about 10 Å thicker around each of those boundaries changed its resistance by at most 2%. As a second code, SIESTA with TBtrans repeated 200 of our smaller ordered boundaries in PBEsol, on the same structures and by the same formula. Of those, 95 had a guest, and 183 were drawn at random. It gave no result on 2 more. Our DFT code's whole resistance differed from SIESTA's by a median 1.3%, and by at most 20%. In seven null tests, in which the guest was the host's own atom in a shaken supercell, the resistance came within 1.5% of the clean boundary's, and our margin for a real change is twice that. Without the refined run, what the guests add in the main method moved by a median 0.2% of the clean boundary's resistance, and by at most 3%, in 51 cells of 19 cases. A null test at copper's coherent twin was then 3.6% off, so without that run the margin is 7% at a boundary that reflects under a tenth.", "lab_check": "We found no usable measurement of what a known amount of an impurity adds to a boundary's resistance. On elemental metals' clean boundaries this method missed its lab check, as in earlier studies, since real polycrystals resisted up to several times as much.", "the_dilute_site": {"about": "In r²SCAN, PBEsol and RPBE, on r²SCAN's structures, scaled to each method's lattice, at a fixed length and at 0 K. A negative energy favours the boundary over the guest's lowest site in the bulk. In 20 tests, twice the area moved such an energy by about 0.04 eV on average (3 to 6% of the mean size), and by 0.2 eV at most. The lab check above isn't of these energies.", "sort": "in place of Ir", "distance_from_the_boundary's_plane_A": 0.0, "segregation_energy_eV": {"r²SCAN": -0.15, "PBEsol": -0.16, "RPBE": -0.14}}, "by_coverage": [{"guests_per_nm2": 1.3, "guests'_spacing_along_their_rows_and_between_those_A": [9.4, 8.2], "doubts": ["Some of these results are doubtful; see the notes after them."], "results": {"r²SCAN": {"specific_resistance_fOhm_m2": 0.206, "conductance_per_fOhm_m2": 1.362, "perfect_crystal's_ballistic_conductance_per_fOhm_m2": 1.89, "percent_of_channels_reflected": 28.0, "program's_estimate_of_the_k_sum's_error_in_the_conductance_percent": 0.7}, "PBEsol": {"specific_resistance_fOhm_m2": 0.203, "conductance_per_fOhm_m2": 1.379, "perfect_crystal's_ballistic_conductance_per_fOhm_m2": 1.92, "percent_of_channels_reflected": 28.0, "program's_estimate_of_the_k_sum's_error_in_the_conductance_percent": 0.8}, "LAK": {"specific_resistance_fOhm_m2": 0.212, "conductance_per_fOhm_m2": 1.334, "perfect_crystal's_ballistic_conductance_per_fOhm_m2": 1.86, "percent_of_channels_reflected": 28.2, "program's_estimate_of_the_k_sum's_error_in_the_conductance_percent": 0.8}, "PBEsol+SOC": {"specific_resistance_fOhm_m2": 0.241, "conductance_per_fOhm_m2": 1.262, "perfect_crystal's_ballistic_conductance_per_fOhm_m2": 1.81, "percent_of_channels_reflected": 30.4, "program's_estimate_of_the_k_sum's_error_in_the_conductance_percent": 0.8}}, "clean_boundary's_specific_resistance_fOhm_m2": {"r²SCAN": 0.0979, "PBEsol": 0.0965, "LAK": 0.0996, "PBEsol+SOC": 0.138}, "added_resistance_fOhm_m2": {"r²SCAN": 0.108, "PBEsol": 0.107, "LAK": 0.112, "PBEsol+SOC": 0.104}, "added_as_percent_of_the_clean": {"r²SCAN": 110, "PBEsol": 111, "LAK": 112, "PBEsol+SOC": 75}, "agreement": "All 4 methods with a value have it raise the resistance, by 75% to 112%.", "in_r²SCAN": {"guest's_neighbours_within_1.25_times_its_shortest_bonds_A": {"Ir": [2.71, 2.71, 2.71, 2.71, 2.71, 2.71, 2.71, 2.71, 2.71, 2.71, 2.71, 2.71]}, "widening_over_the_clean_boundary_A": -0.01, "grains'_slide_from_the_start_A": 0.0, "largest_change_in_a_distance_under_3.5_A_from_the_start_A": 0.0, "guest's_Bader_charge_e": 2.31}, "notes_on_the_results": {"doubts": ["In r²SCAN and PBEsol and LAK and PBEsol+SOC this cell or the clean one lacks the second, refined self-consistent run, so their difference is less sure."]}}, {"guests_per_nm2": 3.12, "guests'_spacing_along_their_rows_and_between_those_A": [4.7, 6.8], "doubts": ["Some of these results are doubtful; see the notes after them."], "results": {"r²SCAN": {"specific_resistance_fOhm_m2": 0.381, "conductance_per_fOhm_m2": 1.098, "perfect_crystal's_ballistic_conductance_per_fOhm_m2": 1.89, "percent_of_channels_reflected": 41.8, "program's_estimate_of_the_k_sum's_error_in_the_conductance_percent": 0.9}, "PBEsol": {"specific_resistance_fOhm_m2": 0.375, "conductance_per_fOhm_m2": 1.115, "perfect_crystal's_ballistic_conductance_per_fOhm_m2": 1.91, "percent_of_channels_reflected": 41.8, "program's_estimate_of_the_k_sum's_error_in_the_conductance_percent": 0.8}, "LAK": {"specific_resistance_fOhm_m2": 0.392, "conductance_per_fOhm_m2": 1.074, "perfect_crystal's_ballistic_conductance_per_fOhm_m2": 1.85, "percent_of_channels_reflected": 42.1, "program's_estimate_of_the_k_sum's_error_in_the_conductance_percent": 0.9}, "PBEsol+SOC": {"specific_resistance_fOhm_m2": 0.416, "conductance_per_fOhm_m2": 1.035, "perfect_crystal's_ballistic_conductance_per_fOhm_m2": 1.81, "percent_of_channels_reflected": 43.0, "program's_estimate_of_the_k_sum's_error_in_the_conductance_percent": 0.9}}, "clean_boundary's_specific_resistance_fOhm_m2": {"r²SCAN": 0.0979, "PBEsol": 0.0965, "LAK": 0.0996, "PBEsol+SOC": 0.138}, "added_resistance_fOhm_m2": {"r²SCAN": 0.283, "PBEsol": 0.278, "LAK": 0.293, "PBEsol+SOC": 0.278}, "added_as_percent_of_the_clean": {"r²SCAN": 289, "PBEsol": 288, "LAK": 294, "PBEsol+SOC": 202}, "agreement": "All 4 methods with a value have it raise the resistance, by 202% to 294%.", "in_r²SCAN": {"guest's_neighbours_within_1.25_times_its_shortest_bonds_A": {"Ir": [2.7, 2.7, 2.7, 2.7, 2.7, 2.7, 2.71, 2.71, 2.73, 2.73, 2.74, 2.74]}, "widening_over_the_clean_boundary_A": -0.01, "grains'_slide_from_the_start_A": 0.0, "largest_change_in_a_distance_under_3.5_A_from_the_start_A": 0.05, "guest's_Bader_charge_e": 2.3}, "notes_on_the_results": {"doubts": ["In r²SCAN and PBEsol and LAK and PBEsol+SOC this cell or the clean one lacks the second, refined self-consistent run, so their difference is less sure."]}}, {"guests_per_nm2": 5.21, "guests'_spacing_along_their_rows_and_between_those_A": [4.7, 4.1], "doubts": ["Some of these results are doubtful; see the notes after them."], "results": {"r²SCAN": {"specific_resistance_fOhm_m2": 0.652, "conductance_per_fOhm_m2": 0.8476, "perfect_crystal's_ballistic_conductance_per_fOhm_m2": 1.9, "percent_of_channels_reflected": 55.3, "program's_estimate_of_the_k_sum's_error_in_the_conductance_percent": 0.9}, "PBEsol": {"specific_resistance_fOhm_m2": 0.635, "conductance_per_fOhm_m2": 0.8649, "perfect_crystal's_ballistic_conductance_per_fOhm_m2": 1.92, "percent_of_channels_reflected": 54.9, "program's_estimate_of_the_k_sum's_error_in_the_conductance_percent": 0.9}, "LAK": {"specific_resistance_fOhm_m2": 0.696, "conductance_per_fOhm_m2": 0.8109, "perfect_crystal's_ballistic_conductance_per_fOhm_m2": 1.86, "percent_of_channels_reflected": 56.4, "program's_estimate_of_the_k_sum's_error_in_the_conductance_percent": 1.0}, "PBEsol+SOC": {"specific_resistance_fOhm_m2": 0.724, "conductance_per_fOhm_m2": 0.7845, "perfect_crystal's_ballistic_conductance_per_fOhm_m2": 1.82, "percent_of_channels_reflected": 56.8, "program's_estimate_of_the_k_sum's_error_in_the_conductance_percent": 1.0}}, "clean_boundary's_specific_resistance_fOhm_m2": {"r²SCAN": 0.0979, "PBEsol": 0.0965, "LAK": 0.0996, "PBEsol+SOC": 0.138}, "added_resistance_fOhm_m2": {"r²SCAN": 0.554, "PBEsol": 0.538, "LAK": 0.596, "PBEsol+SOC": 0.587}, "added_as_percent_of_the_clean": {"r²SCAN": 566, "PBEsol": 558, "LAK": 598, "PBEsol+SOC": 427}, "agreement": "All 4 methods with a value have it raise the resistance, by 427% to 598%.", "in_r²SCAN": {"guest's_neighbours_within_1.25_times_its_shortest_bonds_A": {"Ir": [2.69, 2.69, 2.69, 2.69, 2.69, 2.69, 2.72, 2.72, 2.72, 2.72, 2.72, 2.72]}, "widening_over_the_clean_boundary_A": -0.03, "grains'_slide_from_the_start_A": 0.0, "largest_change_in_a_distance_under_3.5_A_from_the_start_A": 0.06, "guest's_Bader_charge_e": 2.31}, "notes_on_the_results": {"doubts": ["In r²SCAN and PBEsol and LAK and PBEsol+SOC this cell or the clean one lacks the second, refined self-consistent run, so their difference is less sure."]}}], "the_boundary": {"about": "In r²SCAN, for the clean boundary in the periodic bicrystal. A bond joins atoms within 3.28 Å. An atom is disturbed if its neighbours lie, as a root mean square, over a tenth of the shortest bond from their places in either grain. So small an energy is sensitive to the k-points. ", "lattice_constants_A": [3.845, 3.845, 3.845], "energy_J_m2": 0.236, "excess_volume_A3_per_A2": 0.0, "repeat's_area_A2": 6.4, "the_boundary's_plane_is": "a mirror", "disturbed_atoms_per_nm2": 15.6, "net_bonds_missing_per_nm2": 0.0, "shortest_distances_A": {"bicrystal": {"Ir–Ir": 2.71}, "bulk": {"Ir–Ir": 2.72}}}, "structure_at_5.21_guests_per_nm2": {"guest's_place_among_the_atoms_between_counted_from_0": 14, "repeat_in_the_plane_A": [[4.0782, -2.3546, 0.0], [4.0782, 2.3546, 0.0]], "lower_crystal": {"fills_the_heights_below_A": 3.333, "vectors_A": [[1.3594, -2.3546, 0.0], [2.7188, 0.0, 0.0], [1.3594, -0.7849, 2.2199]], "atoms_A": [["Ir", 3.398, 1.179, 6.663]]}, "atoms_between_A": [["Ir", 6.114, -0.393, 4.446], ["Ir", 0.679, -0.387, 4.446], ["Ir", 3.401, -0.393, 4.446], ["Ir", 3.398, 1.179, 6.653], ["Ir", 2.038, -1.176, 6.653], ["Ir", 4.757, -1.176, 6.696], ["Ir", 2.039, 0.394, 8.882], ["Ir", 4.757, 0.394, 8.882], ["Ir", 3.397, -1.961, 8.882], ["Ir", 6.111, -0.394, 11.116], ["Ir", 0.679, -0.384, 11.116], ["Ir", 3.404, -0.394, 11.116], ["Ir", 3.398, 1.179, 13.303], ["Ir", 2.038, -1.176, 13.303], ["Al", 4.757, -1.176, 13.303], ["Ir", 6.11, -0.394, 15.489], ["Ir", 0.679, -0.384, 15.489], ["Ir", 3.404, -0.394, 15.489], ["Ir", 2.039, 0.394, 17.724], ["Ir", 4.757, 0.395, 17.724], ["Ir", 3.397, -1.961, 17.724], ["Ir", 4.757, -1.176, 19.909], ["Ir", 3.398, 1.179, 19.953], ["Ir", 2.038, -1.176, 19.953], ["Ir", 6.114, -0.393, 22.159], ["Ir", 3.401, -0.393, 22.159], ["Ir", 0.679, -0.387, 22.159]], "upper_crystal": {"fills_the_heights_above_A": 23.273, "vectors_A": [[-1.3594, 2.3546, 0.0], [-2.7188, 0.0, 0.0], [-1.3594, 0.7849, 2.2199]], "atoms_A": [["Ir", 3.398, 1.179, 19.943]]}}, "run_times": ["r²SCAN relaxation between two leads, in our DFT code, 2 runs (15 to 45 atoms): 10 to 172 s each on 16 vCPUs (AMD EPYC, AMD EPYC 9755).", "r²SCAN relaxation of a bicrystal and its third vector, in our DFT code, 2 runs (144 atoms): 71 to 454 s each on 32 vCPUs (AMD EPYC 9755, Intel Xeon).", "r²SCAN relaxation between two leads, in our DFT code, 2 runs (75 to 180 atoms): 221 to 682 s each on 32 vCPUs (AMD EPYC, Intel Xeon).", "r²SCAN transmission in our DFT code, 2 runs (115 to 276 atoms): 118 to 548 s each on one H100.", "PBEsol transmission in our DFT code, 2 runs (115 to 276 atoms): 92 to 553 s each on one H100.", "LAK transmission in our DFT code, 2 runs (115 to 276 atoms): 114 to 564 s each on one H100.", "PBEsol+SOC transmission in our DFT code, 4 runs (23 to 276 atoms): 32 to 3,196 s each on one H100.", "r²SCAN transmission in our DFT code, 2 runs (23 to 69 atoms): 168 to 1,890 s each on 16 vCPUs (AMD EPYC, Intel Xeon 6975P-C).", "PBEsol transmission in our DFT code, 2 runs (23 to 69 atoms): 119 to 2,445 s each on 16 vCPUs (Intel Xeon).", "LAK transmission in our DFT code, 2 runs (23 to 69 atoms): 182 to 2,280 s each on 16 vCPUs (AMD EPYC 9755, Intel Xeon 6975P-C).", "r²SCAN relaxation of a bicrystal and its third vector, in our DFT code, 4 runs (36 to 60 atoms): 13 to 280 s each on 16 vCPUs (AMD EPYC, Intel Xeon, Intel Xeon 6975P-C)."]}